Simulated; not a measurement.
{"formula": "YNi3Zn2", "space_group": "Cmmm", "property": "relaxed structure and formation energy", "method": {"name": "r²SCAN", "program": "dft", "known_error": "On alloys and other crystals with few anions or none in our tests, it missed measured formation enthalpies by 0.05 eV per atom and volumes by 1.5% on average. Its competing phases and elements may have used one too. Put on one zero, their energies agreed within 0.13 meV per atom in nine of ten, but about one magnetic run in fifty ended in another state."}, "notes": ["A learned potential took the relaxation's first steps, and DFT finished it. No distortion of lower symmetry was looked for, except any that an order of spins or orbitals brings, so the crystal may be unstable against one.", "The hull is built from a list of measured and predicted phases of these elements, in the same method. Most of those were relaxed by a learned potential and then loosely by DFT, which in a few left the potential's cell as it was.", "In our tests the cohesive energies of 22 transition metals missed by 0.4 eV per atom on average, and a compound carries its elements' errors in proportion.", "The states at the Fermi level are averaged over about 0.1 eV.", "A label such as Ni1 counts that element's sites, in the structure's order.", "The formation energy is relative to hcp Y (ferromagnetic in r²SCAN, unlike the real metal; the moments lower that metal by about 40 meV per Y atom), ferromagnetic fcc Ni and hcp Zn."], "values": {"formation_energy_eV_per_atom": -0.386, "energy_above_hull_meV_per_atom": 0, "cohesive_energy_eV_per_atom": 3.89, "band_gap_eV": 0.0, "states_at_fermi_level_per_eV_per_atom": 0.71, "unenhanced_sommerfeld_coefficient_mJ_per_K2_per_mol_of_atoms": 1.68, "density_g_per_cm3": 7.64, "volume_Å3_per_atom": 14.33, "magnetic_order": "none", "dimensions_of_bonding": 3, "is_polar": false, "nearest_neighbours_Å": {"Ni–Ni": 2.43, "Ni–Zn": 2.47, "Y–Ni": 2.87}, "neighbours": {"Y": "10 Ni (6 at 2.87 and 4 at 3.23 Å) and 8 Zn at 3.18 Å", "Ni1": "4 Ni at 2.43 Å, 4 Zn at 2.47 Å and 4 Y at 3.23 Å [icosahedron]", "Ni2": "5 Ni (2 at 2.43, 1 at 2.74 and 2 at 2.94 Å), 4 Zn at 2.49 Å and 3 Y at 2.87 Å", "Zn": "6 Ni (2 at 2.47 and 4 at 2.49 Å), 2 Zn at 2.52 Å and 4 Y at 3.18 Å [icosahedron]"}, "lowest_mixture_of_other_formulas": [{"formula": "Y2Ni7Zn3", "space_group": "P2/m", "share_of_atoms": 0.667, "formation_energy_eV_per_atom": -0.374, "structure_is_by_analogy": true}, {"formula": "YNi2Zn3", "space_group": "P6/mmm", "share_of_atoms": 0.333, "formation_energy_eV_per_atom": -0.407, "structure_is_by_analogy": true}], "energy_above_that_mixture_meV_per_atom": -1}, "structure": {"cell": {"a": 5.046, "b": 8.482, "c": 4.019}, "sites": [["Y", "2a", 0, 0, 0], ["Ni", "2c", 0.5, 0, 0.5], ["Ni", "4i", 0, 0.3386, 0], ["Zn", "4f", 0.25, 0.25, 0.5]], "relaxed_in": "r²SCAN", "before_relaxation": {"source": "a guess, made by putting other elements into another crystal's structure, and relaxing or resizing it with learned potentials", "space_group": "Cmmm", "cell": {"a": 5.041, "b": 8.478, "c": 4.028}, "sites": [["Y", "2a", 0, 0, 0], ["Ni", "2c", 0.5, 0, 0.5], ["Ni", "4i", 0, 0.3396, 0], ["Zn", "4f", 0.25, 0.25, 0.5]]}}, "notes_on_the_results": {"notes": ["Another structure of this formula, one built by analogy with a form of CeNi₃Zn₂, in space group P6/mmm, lies 15 meV per atom above the crystal.", "The relaxed crystal is itself among the listed phases, one built by analogy with a form of LaNi₃Rh₂.", "No lower state came from starting with parallel or opposed spins."]}, "run_times": {"relaxation_and_ground_state": ["The learned potential PET-OMat, first guess at the structure, which DFT may not use (6 atoms): 8 s on 4 vCPUs (AMD EPYC).", "r²SCAN single point, 11 runs: from 7 s (6 atoms, 420 k-points, light settings) to 26 s (12 atoms, 180 k-points, spin-polarised, light settings) on 4 vCPUs (AMD EPYC), summing to 2.9 min.", "r²SCAN single point, 2 runs (12 atoms, spin-polarised, light settings): 12 s (210 k-points) and 15 s (224 k-points) on 16 vCPUs (AMD EPYC).", "r²SCAN relaxation (6 atoms, 504 k-points, 6 steps): 20 s on 4 vCPUs (AMD EPYC).", "r²SCAN single point with band energies (6 atoms, 480 k-points, bands at 393 k-points): 12 s on 16 vCPUs (AMD EPYC).", "Together these used 24 vCPU-minutes."]}}